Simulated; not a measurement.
{"formula": "C6H6N4O3Pb", "space_group": "P2_1/c", "property": "electric field gradients and quadrupole couplings", "method": {"name": "r²SCAN+rVV10", "program": "dft", "known_error": "In our tests on 74 crystals, 83 quadrupole couplings of various elements lay typically 10% from the measured ones, and within 25% four times in five, though small ones can be far off."}, "notes": ["The gradients are for atoms at rest. Vzz is the tensor's principal value of largest size. A coupling is the size of eQVzz/h, for the isotope's tabulated quadrupole moment Q (Stone, IAEA, INDC(NDS)-0833, 2021). A site's number counts its element's sites in the structure's order.", "Spin–orbit coupling is left out, which can move the gradients at and beside Pb. In our tests it moved some heavy elements' by next to nothing, and Bi's in Bi₂Se₃ by over half.", "We haven't compared a gradient at Pb with measurement, so the known error doesn't cover it.", "Our tests had no ²H, and no ¹⁴N in a molecule. Where water or a CH₃, NH₃ or NH₄ group turns, a measured coupling is an average, and can be far smaller.", "The remaining notes are on the crystal's structure and ground state.", "r²SCAN makes azides too stable beside N₂. So an azide can seem stable though the real one would release energy by giving off N₂.", "The gap in r²SCAN+rVV10 is typically 20 to 30% too narrow, by our tests."], "caution": "Some of these results are doubtful; see the notes after them.", "values": {"sites": {"Pb": {"Vzz_1e21_V_per_m2": 7.59, "asymmetry": 0.6}, "C1": {"Vzz_1e21_V_per_m2": 3.7, "asymmetry": 0.27}, "C2": {"Vzz_1e21_V_per_m2": 3.08, "asymmetry": 0.71}, "C3": {"Vzz_1e21_V_per_m2": 3.19, "asymmetry": 0.35}, "C4": {"Vzz_1e21_V_per_m2": 3.32, "asymmetry": 0.08}, "C5": {"Vzz_1e21_V_per_m2": 3.09, "asymmetry": 0.74}, "C6": {"Vzz_1e21_V_per_m2": 3.24, "asymmetry": 0.07}, "O1": {"Vzz_1e21_V_per_m2": -10.0, "asymmetry": 0.95, "isotope": "17O", "quadrupole_coupling_size_MHz": 6.21, "highest_NQR_line_MHz": 1.66}, "O2": {"Vzz_1e21_V_per_m2": -12.8, "asymmetry": 0.58, "isotope": "17O", "quadrupole_coupling_size_MHz": 7.94, "highest_NQR_line_MHz": 2.25}, "O3": {"Vzz_1e21_V_per_m2": -12.1, "asymmetry": 0.44, "isotope": "17O", "quadrupole_coupling_size_MHz": 7.47, "highest_NQR_line_MHz": 2.17}, "N1": {"Vzz_1e21_V_per_m2": 3.86, "asymmetry": 0.42, "Vzz_axis": "towards a neighbouring N", "isotope": "14N", "quadrupole_coupling_size_MHz": 1.91, "highest_NQR_line_MHz": 1.63}, "N2": {"Vzz_1e21_V_per_m2": -1.1, "asymmetry": 0.24, "Vzz_axis": "towards a neighbouring N", "isotope": "14N", "quadrupole_coupling_size_MHz": 0.544, "highest_NQR_line_MHz": 0.441}, "N3": {"Vzz_1e21_V_per_m2": 3.69, "asymmetry": 0.4, "Vzz_axis": "towards a neighbouring N", "isotope": "14N", "quadrupole_coupling_size_MHz": 1.83, "highest_NQR_line_MHz": 1.55}, "N4": {"Vzz_1e21_V_per_m2": -8.62, "asymmetry": 0.32, "Vzz_axis": "at 59° to its shortest bond (to C)", "isotope": "14N", "quadrupole_coupling_size_MHz": 4.26, "highest_NQR_line_MHz": 3.53}, "H1": {"Vzz_1e21_V_per_m2": 3.22, "asymmetry": 0.11, "isotope": "2H", "quadrupole_coupling_size_MHz": 0.223, "highest_NQR_line_MHz": 0.173}, "H2": {"Vzz_1e21_V_per_m2": 2.14, "asymmetry": 0.14, "isotope": "2H", "quadrupole_coupling_size_MHz": 0.148, "highest_NQR_line_MHz": 0.116}, "H3": {"Vzz_1e21_V_per_m2": 2.77, "asymmetry": 0.09, "isotope": "2H", "quadrupole_coupling_size_MHz": 0.191, "highest_NQR_line_MHz": 0.148}, "H4": {"Vzz_1e21_V_per_m2": 2.75, "asymmetry": 0.05, "isotope": "2H", "quadrupole_coupling_size_MHz": 0.19, "highest_NQR_line_MHz": 0.145}, "H5": {"Vzz_1e21_V_per_m2": 2.77, "asymmetry": 0.06, "isotope": "2H", "quadrupole_coupling_size_MHz": 0.192, "highest_NQR_line_MHz": 0.147}, "H6": {"Vzz_1e21_V_per_m2": 2.92, "asymmetry": 0.03, "isotope": "2H", "quadrupole_coupling_size_MHz": 0.202, "highest_NQR_line_MHz": 0.153}}}, "structure": {"cell": {"a": 10.649, "b": 12.769, "c": 6.199, "beta": 105.76}, "sites": [["Pb", "4e", 0.045, 0.1213, 0.259], ["C", "4e", 0.2725, 0.2247, 0.7441], ["C", "4e", 0.3666, 0.6702, 0.5509], ["C", "4e", 0.4013, 0.1688, 0.796], ["C", "4e", 0.4117, 0.0664, 0.7264], ["C", "4e", 0.465, 0.522, 0.7306], ["C", "4e", 0.4853, 0.7213, 0.5913], ["O", "4e", 0.1265, 0.0183, 0.9578], ["O", "4e", 0.168, 0.1718, 0.6827], ["O", "4e", 0.2756, 0.1774, 0.2646], ["N", "4e", 0.0852, 0.6985, 0.659], ["N", "4e", 0.1019, 0.6342, 0.7996], ["N", "4e", 0.1182, 0.5698, 0.94], ["N", "4e", 0.3563, 0.5726, 0.6222], ["H", "4e", 0.1446, 0.0709, 0.8535], ["H", "4e", 0.2149, 0.5145, 0.5308], ["H", "4e", 0.2764, 0.7081, 0.4609], ["H", "4e", 0.3258, 0.0227, 0.6377], ["H", "4e", 0.4503, 0.0574, 0.2806], ["H", "4e", 0.4899, 0.6986, 0.0378]], "relaxed_in": "r²SCAN+rVV10", "starting_structure": "a measured one from the Crystallography Open Database"}, "ground_state": {"method": "r²SCAN+rVV10", "program": "dft", "energy_above_hull_meV_per_atom": 230, "magnetic_order": "none"}, "notes_on_the_results": {"notes": ["By Löwdin's projections, N1's p orbital along the axis of Vzz holds 1.18 electrons, and the two across it 1.33 each on average; N3's p orbital along the axis of Vzz holds 1.18 electrons, and the two across it 1.32 each on average; N4's p orbital along the axis of Vzz holds 1.55 electrons, and the two across it 1.16 each on average. These counts move charge from anions to cations, so they compare only between sites with like neighbours, and to about 0.03 electron. In our tests such counts followed large changes of a gradient, but not always those of about 10%.", "Where the asymmetry is near 1, Vzz's sign and axis say little.", "The remaining notes are on the crystal's structure and ground state.", "Its volume ends 5% smaller than in the measured structure from which it began. The calculation leaves out thermal and zero-point expansion."]}, "run_times": {"this_property": ["r²SCAN+rVV10 single point with electric field gradients (80 atoms, 48 k-points): 38 s on 16 vCPUs (AMD EPYC).", "r²SCAN+rVV10 single point (80 atoms, 48 k-points): 1.9 min on 16 vCPUs (AMD EPYC).", "Together these used 40 vCPU-minutes."]}}